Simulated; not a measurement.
{"formula": "NH4MgPO4·6H2O", "space_group": "Pmn2_1", "property": "point defect", "of": {"defect": "F on O's site", "site": ["O", "2a", 0, 0.8163, 0.4412]}, "method": {"name": "r²SCAN+rVV10 supercell at one k-point, searched from several starting structures in PBEsol, corrected for its size, and set against HSE06's band edges", "program": "VASP 6.6.1, with our DFT code for the band edges and the permittivity, and pydefect 0.10.1 for the correction"}, "notes": ["Only the nearest neighbours are listed, so longer bonds may be left out.", "The remaining notes are on the crystal's structure and ground state.", "In a crystal of molecules, the gap in r²SCAN+rVV10 was typically 35 to 45% narrower than by G₀W₀ in our tests."], "caution": "Some of these results are doubtful; see the notes after them.", "structure": {"cell": {"a": 6.902, "b": 6.049, "c": 11.128}, "sites": [["N", "2a", 0, 0.1217, 0.0003], ["H", "2a", 0, 0.1449, 0.0915], ["H", "2a", 0, 0.2709, 0.9529], ["H", "2a", 0, 0.678, 0.3959], ["H", "2a", 0, 0.7769, 0.5278], ["H", "4b", 0.1205, 0.0275, 0.9803], ["H", "4b", 0.1169, 0.5084, 0.2412], ["H", "4b", 0.1808, 0.877, 0.7166], ["H", "4b", 0.1798, 0.6673, 0.9331], ["H", "4b", 0.202, 0.2953, 0.5544], ["H", "4b", 0.2512, 0.1245, 0.7298], ["Mg", "2a", 0, 0.1289, 0.3613], ["P", "2a", 0, 0.499, 0.733], ["O", "2a", 0, 0.4469, 0.2819], ["O", "2a", 0, 0.5198, 0.8714], ["O", "2a", 0, 0.7314, 0.6752], ["O", "2a", 0, 0.8163, 0.4412], ["O", "4b", 0.1839, 0.3755, 0.6918], ["O", "4b", 0.2062, 0.0304, 0.2411], ["O", "4b", 0.2224, 0.235, 0.4718]], "relaxed_in": "r²SCAN+rVV10", "starting_structure": "a measured one from the Crystallography Open Database"}, "values": {"stable_charges": null, "transition_levels": null, "formation_energy_with_fermi_level_at_valence_band_top_eV": null, "formation_energy_with_fermi_level_in_mid_gap_eV": null}, "ground_state": {"method": "r²SCAN+rVV10", "program": "our DFT code", "energy_above_hull_meV_per_atom": 0, "magnetic_order": "none"}, "notes_on_the_results": {"notes": ["Charges from +1 to −1 were calculated, in a supercell of 116 atoms whose images lie 9.2 Å apart. There, at one mean-value k-point, away from Γ, VASP relaxed twelve defect structures with PBEsol, and then, with r²SCAN+rVV10, the best at each charge that the defect held. A relaxation stops, often at its first step in the second functional, once it is predicted to gain under 4 meV more in the first or 8 meV in the second, and that gain is counted. One that runs out of steps may have up to 50 meV left. The size correction (after Kumagai and Oba) uses a static permittivity of 5.4 to 6.9 by axis. Of three sites it is on the one that is lowest at a charge of +1, by 0.14 and 0.75 eV in PBEsol. Its other charges were started only there, and on another site its levels may differ. Of the seven sites that O has, only three were calculated.", "The band edges are HSE06's, by our DFT code, 6.7 eV apart. Aligned by the mean electrostatic potential, HSE06's valence-band top lies 0.79 eV below r²SCAN+rVV10's, and its conduction-band bottom 0.51 eV above r²SCAN+rVV10's, whose gap is 5.42 eV with the supercell's settings. Unless it is said below, a deep level stays put while those edges move, so its depth changes by that edge's shift.", "The defect's levels aren't settled, since at a charge of +1 a run didn't finish or didn't settle.", "The study goes on without counting those runs of the defect, so none of the numbers below is settled. The perfect crystal itself may gain by the distortion that one of the defect's states sets off. As the Fermi level rises through the gap, the defect's charge goes from +1 to −1. (+1/−1) lies 3.91 eV above the valence-band top and 2.81 eV below the conduction-band bottom. It takes more than one electron at once (negative U), and there the charge 0 lies 2.71 eV higher.", "At a charge of +1, it has 2 H at 1.49 Å and 1 Mg at 2.06 Å, where O had 2 H at 0.98 Å and 1 Mg at 2.09 Å. At a charge of −1, it has 1 H at 1.46 Å and 1 Mg at 1.89 Å, where O had 2 H at 0.98 Å and 1 Mg at 2.09 Å (of which 2 H are now 2.13 to 2.61 Å away), and lies 0.8 Å off the site, and one H atom has moved 1.6 Å off its site.", "Formation energy, not settled: 0.81 eV with the Fermi level in mid-gap (−2.55 eV at the valence-band top and −1.44 eV at the conduction-band bottom), with chemical potentials, counted from the elements at 0 K, of −3.55 eV for F and −2.49 eV for O, in equilibrium with N₂ gas at 1000 K and 1 bar, solid H₂O from the Materials Project, solid MgF₂ from the Materials Project, solid (NH₄)₂Mg₃(HPO₄)₄·8H₂O from the Materials Project and solid MgHPO₄·3H₂O from the Materials Project. By these energies the crystal can't form from H₂, N₂ and O₂ at 1000 K and 1 bar (−0.71 eV for H, −1.03 eV for N and −1.10 eV for O), so the growth that needs the least of those gases is taken, whether or not it is the best. Where the energy is below zero, the defect would form until it had moved the Fermi level.", "At a charge of +1 and −1 at least one starting structure didn't settle, or rearranged the whole cell, and is left out."], "on_the_method": {"known_error": "Twenty donors' levels were 0.15 eV from measured ones on average, but the seven deeper than 0.1 eV were 0.4 off and the worst 1.4; formation energies were 0.5 eV off for Schottky and Frenkel pairs, nearly all in halides, and a like calculation of neutral oxygen vacancies was 0.8 eV off."}}, "run_times": {"this_property": ["Our DFT code, r²SCAN single point (58 atoms, 24 k-points): 25 s on 4 vCPUs (AMD EPYC).", "Our DFT code, r²SCAN single point (58 atoms, 90 k-points): 10 s on 16 vCPUs (AMD EPYC).", "Our DFT code, r²SCAN single point with band energies, 3 runs (58 atoms): from 16 s (24 k-points, bands at 58 k-points) to 25 s (75 k-points, bands at 4 k-points) on 16 vCPUs, summing to 64 s.", "Our DFT code, HSE06 single point with band energies (58 atoms, 18 k-points, bands at 1 k-point): 94 s on 16 vCPUs (AMD EPYC).", "Our DFT code, r²SCAN DFPT Γ-point phonons, permittivity and Born charges with their ground state (58 atoms, 24 k-points, further k-points of its own for the field's response): 4.7 min on 16 vCPUs (Intel Xeon).", "pydefect, finite-size charge corrections, 14 runs: 2 to 3 s each on 4 vCPUs (AMD EPYC), summing to 31 s.", "Its runs, timed or not, include those on the perfect crystal, and any on an element, but not those behind its hull of competing phases."]}}